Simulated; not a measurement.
{"material": "AlN with Mg on 12.5% of the cation sites and Ge on 12.5% of the cation sites, stress-free", "wanted": "its permittivity, stiffness and piezoelectric constants", "series": ["AlN with 6 Mg on cation sites and 6 X on cation sites, in a cell of 48 formula units, stress-free: the element X changes", "AlN with 6 X on cation sites and 6 Ge on cation sites, in a cell of 48 formula units, stress-free: the element X changes", "AlN with n Mg on cation sites and n Ge on cation sites, in a cell of 48 formula units, stress-free: the number n changes"], "method": "Plane-wave PAW DFT in our DFT code, at 0 K, in a neutral periodic cell of 48 formula units, Al36Mg6Ge6N48, with a smooth cutoff centred at 570 eV (510 in HSE06). Structures were searched with the learned potential PET-MAD, and relaxed on the forces of r²SCAN+rVV10. The cations are in one fixed quasi-random arrangement. The cell's a and c are relaxed, and it keeps its hexagonal shape. Values in r²SCAN, PBEsol, LDA and HSE06 are each relaxed again in that functional, on its own lattice. Gaps are between the last filled and the first empty level on four k-points that include Γ, after a search for lower electronic states. Optical permittivities and Born charges are by perturbation theory, on k-points that our DFT code refines. The ions' harmonic response, the stiffness and the Berry phases are by finite differences on the k-point (¼, ¼, ¼), and in HSE06 on those four points.", "definitions": "Permittivities are relative and at fixed strain, stiffnesses are at fixed field, and piezoelectric constants are the proper ones. All are those of one domain, with no part from moving walls, hopping defects or a change of phase. Axis 3 is c, from a cation to the anion that it bonds along c, and the tensors are averaged about it. d33f = e33/C33 and e31f = e31 − e33·C13/C33 are a clamped film's, kt² = e33²/(e33² + ε₀·ε33·C33), and the sound speed is the longitudinal one at open circuit. The effective polar frequency is that at which one vibration with all the Born charges' strength would give the ions' part of the permittivity. The shifts are means along axis 3, for a field or a strain along it, and linearity is tested only there. Coordinations are Hoppe's effective ones.", "known_errors": ["Mean errors of r²SCAN+rVV10 against measurements at room temperature, with marks that were set beforehand: undoped wurtzites' stiffness, 5% on 15 values (mark 10%); undoped wurtzites' piezoelectric constants, 17% on 6 values (mark 20%); undoped wurtzites' static permittivity, 8% on 5 values (mark 15%); AlScN's stiffness, 5% on 14 values (mark 10%) and 8% on 6 changes with doping (mark 50%); AlScN's piezoelectric constants e, 10% on 11 values (mark 20%) and 22% on 2 changes with doping (mark 50%); AlScN's piezoelectric constants d, 13% on 7 values (mark 30%); d33 in wurtzite alloys other than AlScN, 57% on 4 values (mark 30%), which misses; their gain in d33, 37% on 6 changes with doping (mark 50%); AlN alloys' coupling, 36% on 7 values (mark 30%) and 65% on 2 changes with doping (mark 50%), which misses; AlN alloys' sound speed, 6% on 5 values (mark 7%) and 20% on 3 changes with doping (mark 50%); AlN alloys' static permittivity, 19% on 8 values (mark 20%); wurtzites' optical permittivity, 12% on 11 values (mark 10%) and 37% on 5 changes with doping (mark 50%), which misses.", "For AlN and its alloys alone, the sizes were off by these amounts: static permittivity −35 to +15% (9 values); constants e −13 to +24% (14 values); constants d −22 to +28% (9 values); coupling −4 to +94% (7 values); stiffness −16 to +14% (19 values); optical permittivity −6 to −3% (3 values).", "Most alloys' measured values are films' or resonators', and laboratories differ by up to about half, so that error may not all be the method's. Strained films, GaN's piezoelectric constants and hosts other than AlN, GaN and ZnO weren't checked against measurements.", "Against denser k-meshes, in three alloys, the semilocal permittivities, stiffnesses and e33 moved by 0.2% at most, and the shears' e by under 2%.", "In 8 polar cells VASP, along our DFT code's patterns of shifts, differed on average by 12.6% in the ions' part of ε33, 1.2% in e33 and 0.3% in C33.", "In 12 nitride alloys, the standard deviation between two or three quasi-random arrangements was 0 to 8% in e33, 1 to 12% in d33f and 0 to 5% in ε33."], "phases": {"wurtzite": {"static_permittivity_33": {"r²SCAN+rVV10": 9.45, "r²SCAN": 9.48, "PBEsol": 10.16, "LDA": 9.87, "HSE06": 9.4}, "static_permittivity_11": {"r²SCAN+rVV10": 8.15, "r²SCAN": 8.18, "PBEsol": 8.72, "LDA": 8.49, "HSE06": 8.09}, "optical_permittivity_33": {"r²SCAN+rVV10": 4.58, "r²SCAN": 4.57, "PBEsol": 5.02, "LDA": 4.9, "HSE06": 4.45}, "optical_permittivity_11": {"r²SCAN+rVV10": 4.38, "r²SCAN": 4.37, "PBEsol": 4.77, "LDA": 4.66, "HSE06": 4.28}, "e33_C_per_m2": {"r²SCAN+rVV10": 1.41, "r²SCAN": 1.36, "PBEsol": 1.47, "LDA": 1.54, "HSE06": 1.42}, "e31_C_per_m2": {"r²SCAN+rVV10": -0.57, "r²SCAN": -0.55, "PBEsol": -0.6, "LDA": -0.63, "HSE06": -0.57}, "e15_C_per_m2": {"r²SCAN+rVV10": -0.33, "r²SCAN": -0.31, "PBEsol": -0.35, "LDA": -0.37, "HSE06": -0.33}, "d33_pm_per_V": {"r²SCAN+rVV10": 5.3, "r²SCAN": 5.1, "PBEsol": 6.2, "LDA": 6.2, "HSE06": 5.4}, "d31_pm_per_V": {"r²SCAN+rVV10": -2.2, "r²SCAN": -2.1, "PBEsol": -2.6, "LDA": -2.6, "HSE06": -2.3}, "d15_pm_per_V": {"r²SCAN+rVV10": -3.0, "r²SCAN": -2.8, "PBEsol": -3.5, "LDA": -3.6, "HSE06": -3.0}, "d33f_pm_per_V": {"r²SCAN+rVV10": 4.04, "r²SCAN": 3.9, "PBEsol": 4.56, "LDA": 4.55, "HSE06": 4.09}, "e31f_C_per_m2": {"r²SCAN+rVV10": -0.99, "r²SCAN": -0.94, "PBEsol": -1.06, "LDA": -1.12, "HSE06": -0.99}, "thickness_coupling_kt2_percent": {"r²SCAN+rVV10": 6.4, "r²SCAN": 5.9, "PBEsol": 6.9, "LDA": 7.4, "HSE06": 6.5}, "C33_GPa": {"r²SCAN+rVV10": 349, "r²SCAN": 348, "PBEsol": 322, "LDA": 338, "HSE06": 347}, "C11_GPa": {"r²SCAN+rVV10": 370, "r²SCAN": 369, "PBEsol": 343, "LDA": 360, "HSE06": 370}, "C12_GPa": {"r²SCAN+rVV10": 132, "r²SCAN": 129, "PBEsol": 127, "LDA": 135, "HSE06": 132}, "C13_GPa": {"r²SCAN+rVV10": 102, "r²SCAN": 99, "PBEsol": 100, "LDA": 106, "HSE06": 103}, "C44_GPa": {"r²SCAN+rVV10": 110, "r²SCAN": 111, "PBEsol": 100, "LDA": 104, "HSE06": 111}, "sound_speed_along_c_km_per_s": {"r²SCAN+rVV10": 10.19, "r²SCAN": 10.17, "PBEsol": 9.85, "LDA": 10.0, "HSE06": 10.16}, "gap_eV": {"r²SCAN+rVV10": 2.83, "r²SCAN": 2.82, "PBEsol": 2.26, "LDA": 2.46, "HSE06": 3.73}, "lattice_constants_A": {"r²SCAN+rVV10": [3.137, 5.026], "r²SCAN": [3.141, 5.034], "PBEsol": [3.147, 5.038], "LDA": [3.121, 4.997], "HSE06": [3.138, 5.022]}, "what_explains_them_in_r²SCAN+rVV10": {"c_over_a": 1.602, "mean_u": 0.3815, "least_and_most_buckling_of_a_column_A": [0.45, 0.67], "volume_per_cation_site_A3": 21.42, "density_g_per_cm3": 3.594, "by_element": {"Al": {"coordination": 3.9, "bond_A": 1.888, "bader_charge_e": 2.5, "born_charge_11_33_e": [2.55, 2.69], "shift_against_N_pm_per_MV_per_cm": 0.21, "shift_against_N_pm_per_percent_of_strain": 0.87}, "Ge": {"coordination": 3.9, "bond_A": 1.875, "bader_charge_e": 2.06, "born_charge_11_33_e": [3.04, 3.16], "shift_against_N_pm_per_MV_per_cm": 0.21, "shift_against_N_pm_per_percent_of_strain": 0.93}, "Mg": {"coordination": 3.9, "bond_A": 2.033, "bader_charge_e": 1.69, "born_charge_11_33_e": [1.81, 1.98], "shift_against_N_pm_per_MV_per_cm": 0.25, "shift_against_N_pm_per_percent_of_strain": 1.32}, "N": {"coordination": 3.9, "bond_A": 1.898, "bader_charge_e": -2.34, "born_charge_11_33_e": [-2.52, -2.66]}}, "largest_shear_stress_that_the_held_shape_leaves_GPa": 0.2, "effective_polar_frequency_11_33_per_cm": [639, 593], "ions'_part_of_the_permittivity_33": {"linear": 4.87, "between fields of ±1 MV/cm": 4.87}, "with_the_ions_clamped": {"e33_C_per_m2": -0.44, "C33_GPa": 455}, "ions'_part_of_e33_C_per_m2": {"linear": 1.85, "between strains of ±0.5%": 1.85}}}}, "changes": {"from": "AlN, stress-free", "the wurtzite phase's static permittivity along c": {"r²SCAN+rVV10": 0.3, "r²SCAN": 0.31, "PBEsol": 0.37, "LDA": 0.34, "HSE06": 0.25, "methods_agree_on_the_sign": "yes"}, "the wurtzite phase's e33, in C/m²": {"r²SCAN+rVV10": -0.1, "r²SCAN": -0.1, "PBEsol": -0.12, "LDA": -0.1, "HSE06": -0.11, "methods_agree_on_the_sign": "yes"}, "the wurtzite phase's d33 with its plane clamped, in pm/V": {"r²SCAN+rVV10": 0.12, "r²SCAN": 0.09, "PBEsol": 0.08, "LDA": 0.12, "HSE06": 0.07, "methods_agree_on_the_sign": "yes"}, "the wurtzite phase's thickness coupling kt², in %": {"r²SCAN+rVV10": -0.4, "r²SCAN": -0.5, "PBEsol": -0.7, "LDA": -0.5, "HSE06": -0.6, "methods_agree_on_the_sign": "yes"}, "the wurtzite phase's C33, in GPa": {"r²SCAN+rVV10": -35, "r²SCAN": -36, "PBEsol": -32, "LDA": -33, "HSE06": -34, "methods_agree_on_the_sign": "yes"}}, "r²SCAN+rVV10_structure_of_the_wurtzite_phase": {"cell_A": [[9.411, 0.0, 0.0], [0.0, 10.867, 0.0], [0.0, 0.0, 10.052]], "fractional_positions": {"Al": "0.9979 0.9976 0.9984; 0.1666 0.2512 0.9996; 0.0020 0.1648 0.2501; 0.1644 0.4130 0.2508; 0.0002 0.9991 0.5013; 0.1658 0.2488 0.5023; 0.0000 0.1667 0.7484; 0.1624 0.4142 0.7480; 0.9999 0.4981 0.9964; 0.9971 0.6662 0.2542; 0.1666 0.9223 0.2536; 0.9992 0.5019 0.5058; 0.1580 0.7538 0.5042; 0.9980 0.6675 0.7475; 0.1655 0.9152 0.7473; 0.3313 0.1659 0.2511; 0.4988 0.4153 0.2500; 0.5000 0.2475 0.5025; 0.3297 0.4986 0.0001; 0.5022 0.7485 0.9929; 0.5020 0.9234 0.2539; 0.5057 0.7545 0.5043; 0.5006 0.9135 0.7511; 0.8347 0.2510 0.9948; 0.6665 0.1637 0.2527; 0.6668 0.9990 0.5018; 0.8334 0.2449 0.5038; 0.6649 0.1674 0.7457; 0.8336 0.4158 0.7488; 0.6702 0.5001 0.9952; 0.8318 0.7529 0.9947; 0.8320 0.9220 0.2539; 0.6678 0.5002 0.5060; 0.8358 0.7536 0.5042; 0.6706 0.6677 0.7485; 0.8353 0.9180 0.7503", "Ge": "0.1663 0.7498 0.9956; 0.4999 0.2537 0.9999; 0.3330 0.6652 0.2510; 0.3305 0.4964 0.5040; 0.8362 0.4138 0.2529; 0.6700 0.6681 0.2536", "Mg": "0.3373 0.9989 0.9933; 0.3335 0.9998 0.4998; 0.3343 0.1649 0.7456; 0.5020 0.4153 0.7482; 0.3330 0.6712 0.7464; 0.6667 0.9992 0.9954", "N": "0.9987 0.9999 0.1891; 0.1636 0.2520 0.1902; 0.9989 0.1669 0.4378; 0.1636 0.4206 0.4377; 0.9995 0.0024 0.6897; 0.1527 0.2555 0.6862; 0.0005 0.1659 0.9414; 0.1650 0.4185 0.9415; 0.9972 0.4996 0.1907; 0.1667 0.7470 0.1905; 0.9965 0.6636 0.4394; 0.1527 0.9094 0.4352; 0.9977 0.5011 0.6923; 0.1520 0.7526 0.6869; 0.0005 0.6640 0.9436; 0.1555 0.9077 0.9401; 0.3334 0.9992 0.2033; 0.5031 0.2522 0.1919; 0.3322 0.1825 0.4353; 0.5000 0.4226 0.4381; 0.3324 0.9856 0.7009; 0.5116 0.2461 0.6810; 0.3357 0.1817 0.9513; 0.5000 0.4220 0.9575; 0.3305 0.5008 0.1944; 0.5014 0.7443 0.1914; 0.3322 0.6656 0.4390; 0.5131 0.9093 0.4365; 0.3211 0.4955 0.6822; 0.5147 0.7496 0.6849; 0.3301 0.6640 0.9546; 0.5036 0.9019 0.9350; 0.6686 0.0015 0.1997; 0.8334 0.2532 0.1892; 0.6685 0.1681 0.4387; 0.8339 0.4152 0.4389; 0.6704 0.0004 0.6916; 0.8344 0.2506 0.6911; 0.6651 0.1816 0.9375; 0.8354 0.4177 0.9413; 0.6711 0.5010 0.1927; 0.8315 0.7496 0.1903; 0.6702 0.6644 0.4375; 0.8343 0.9161 0.4420; 0.6804 0.5064 0.6875; 0.8347 0.7510 0.6910; 0.6697 0.6630 0.9420; 0.8442 0.9110 0.9364"}}, "run_times": ["one phase's search with PET-MAD, and its r²SCAN+rVV10 relaxations in our DFT code, 2 runs (96 atoms): 129 to 159 s each on 8 vCPUs (Intel Xeon).", "r²SCAN+rVV10 relaxations and responses to fields and strains, for 1 phase, in our DFT code (96 atoms): 609 s on 16 vCPUs (AMD EPYC).", "the phases relaxed again in r²SCAN, in our DFT code, with steps from PET-MAD (96 atoms): 39 s on 8 vCPUs (AMD EPYC).", "r²SCAN relaxations and responses to fields and strains, for 1 phase, in our DFT code (96 atoms): 548 s on 16 vCPUs (Intel Xeon).", "the phases relaxed again in PBEsol, in our DFT code, with steps from PET-MAD (96 atoms): 41 s on 8 vCPUs (Intel Xeon).", "PBEsol relaxations and responses to fields and strains, for 1 phase, in our DFT code (96 atoms): 296 s on 16 vCPUs (AMD EPYC 9R45).", "the phases relaxed again in LDA, in our DFT code, with steps from PET-MAD (96 atoms): 46 s on 8 vCPUs (Intel Xeon).", "LDA relaxations and responses to fields and strains, for 1 phase, in our DFT code (96 atoms): 279 s on 16 vCPUs (AMD EPYC).", "HSE06 relaxations and responses to fields and strains, for 1 phase, in our DFT code (96 atoms): 4,434 s on 16 vCPUs (AMD EPYC)."]}